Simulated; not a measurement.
{"formula": "Ba2LaWO6", "space_group": "C2/m", "property": "band gap", "method": {"name": "HSE06, without phonons or spin–orbit coupling", "program": "dft", "known_error": "In our one test on a magnet of a 4d or 5d metal HSE06's gap was about 2 eV wider than the measured one, and in 44 magnetic insulators of 3d metals it missed by 0.7 eV on average."}, "notes": ["Those differ slightly, which adds to the error of any difference between the runs, and can by itself fail a check.", "Whether the gap is direct is judged in the zone of the magnetic cell, which is twice as large as the crystal's primitive cell and folds its bands.", "Spin–orbit coupling, which is left out, may change this gap.", "An atomic sphere holds only a third to three quarters of a 4d or 5d ion's spin.", "The remaining notes are on the crystal's structure and ground state.", "The gap in r²SCAN+U may be too narrow, but a U on Mo or W can also open a gap in a crystal that is really a metal.", "The magnetic orders were compared without spin–orbit coupling, which is strong on W, and can change which is lowest.", "r²SCAN+U can choose the wrong magnetic order, or give one to a crystal that really has none.", "A U can give moments to a compound with one d electron that really has none, as it does the metal SrVO₃, and VO₂, whose ions really pair."], "caution": "Some of these results are doubtful; see the notes after them.", "values": {"band_gap_eV": 1.04, "gap_type": "indirect", "least_direct_gap_eV": 1.13, "band_gap_with_spin_orbit_eV": null, "sizes_of_the_largest_moments_within_atomic_spheres_μB": {"W": 0.4}}, "structure": {"cell": {"a": 10.447, "b": 6.116, "c": 6.171, "beta": 125.48}, "sites": [["Ba", "4i", 0.2473, 0, 0.7378], ["La", "2a", 0, 0, 0], ["W", "2d", 0, 0.5, 0.5], ["O", "4i", 0.2801, 0, 0.2124], ["O", "8j", 0.038, 0.2669, 0.3101]], "relaxed_in": "r²SCAN+U (U = 3 eV on W)", "starting_structure": "a calculated one from the Alexandria database"}, "ground_state": {"method": "r²SCAN+U", "program": "dft", "energy_above_hull_meV_per_atom": 29, "band_gap_eV": 1.19, "band_gap_with_spin_orbit_eV": 1.19, "magnetic_order": "antiferromagnetic"}, "notes_on_the_results": {"notes": ["HSE06 can hold up moments and open a false gap in a compound of a 4d or 5d metal that is really a metal, as many ruthenates and molybdates are.", "HSE06 with spin–orbit coupling isn't set up here for magnets. The change that the coupling makes in r²SCAN+U would leave a gap of 1.04 eV, but what it does to this partly filled shell there needn't hold in HSE06.", "The remaining notes are on the crystal's structure and ground state.", "The lowest calculated mixture of competing phases rests on the fitted energy of W, with which that metal's compounds are usually off by 0.1 eV for each of its atoms, and seldom by over 0.3. Alloys and other metal-rich compounds of W are left out in r²SCAN+U, and one of them might lower the mixture."]}, "run_times": {"this_property": ["HSE06 single point with band energies (20 atoms, 24 k-points, bands at 5 k-points, spin-polarised): 64 s on 16 vCPUs (AMD EPYC).", "PBEsol+U single point, 2 runs (20 atoms, 8 k-points, spin-polarised): 11 s each on 4 vCPUs (AMD EPYC).", "PBEsol+U search for the lowest filling of the orbitals (20 atoms, 8 k-points, spin-polarised, light settings): 68 s on 4 vCPUs (AMD EPYC).", "HSE06 single point with band energies (20 atoms, 24 k-points, bands at 5 k-points, spin-polarised): 5.9 min on 16 vCPUs (AMD EPYC).", "Together these used 2.0 vCPU-hours."]}}